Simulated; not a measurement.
{"formula": "Sr2MgBiSb", "space_group": "Cmc2_1", "property": "point defect", "of": {"defect": "Fe on Mg's site"}, "method": {"name": "HSE06 supercell at one k-point, with the atoms held where r²SCAN+rVV10 left them after a search in PBEsol, and corrected for its size", "program": "VASP 6.6.1, with our DFT code for the band gap and the permittivities, and pydefect 0.10.1 for the correction", "known_error": "Twelve levels of V to Ni in five semiconductors, none an oxide or halide, lay 0.2 eV too near the valence band on average and up to 0.75."}, "notes": ["Charges from +2 to −2 were calculated, in a supercell of 50 atoms whose images lie 12.2 Å apart. There, at one mean-value k-point, away from Γ, VASP relaxed 25 defect structures with PBEsol, and then, with r²SCAN+rVV10, the best at each charge that the defect held. A relaxation stops, often at its first step in the second functional, once it is predicted to gain under 4 meV more in the first or 8 meV in the second, and that gain is counted. One that runs out of steps may have up to 50 meV left. The size correction (after Kumagai and Oba) uses a static permittivity of 14.9 to 15.8 by axis.", "Where Fe has a partly filled d or f shell, its levels are less sure, since its structures and spins come from semilocal functionals, and a hybrid too can misplace such a shell.", "An electron that might trap itself beside it wasn't sought. Only the nearest neighbours are listed, so longer bonds may be left out.", "The remaining notes are on the crystal's structure and ground state.", "Without spin–orbit coupling, the gap in r²SCAN+rVV10 of a compound of Pb, Bi or Po can be far wider than the real one, as it is in PbTe and Bi₂Te₃.", "With spin–orbit coupling a gap in r²SCAN+rVV10 is usually too narrow, so it needn't be nearer the real one than the gap without."], "caution": "Some of these results are doubtful; see the notes after them.", "structure": {"cell": {"a": 4.822, "b": 18.128, "c": 7.845}, "sites": [["Sr", "4a", 0, 0.0262, 0], ["Sr", "4a", 0, 0.1993, 0.3149], ["Mg", "4a", 0, 0.4051, 0.1557], ["Bi", "4a", 0, 0.173, 0.7501], ["Sb", "4a", 0, 0.4371, 0.7875]], "relaxed_in": "r²SCAN+rVV10", "starting_structure": "a calculated one from the Open Quantum Materials Database"}, "values": {"host_band_gap_eV": 1.18, "stable_charges": [0, -1], "transition_levels": [{"charges": "0/-1", "above_valence_band_eV": 1.09, "below_conduction_band_eV": 0.09}]}, "ground_state": {"method": "r²SCAN+rVV10", "program": "our DFT code", "energy_above_hull_meV_per_atom": 0, "magnetic_order": "none"}, "notes_on_the_results": {"notes": ["VASP then ran HSE06 on four of the defect's structures and on the perfect cell, with the atoms held. Those are the states that were stable in r²SCAN or might become so, with any other spin that lay lowest in PBEsol but that neither of the two could hold, and the hybrid hasn't tested any other charge. The valence-band top is the perfect cell's highest level, moved by r²SCAN's step from its k-point to the true top, and the gap of 1.2 eV is HSE06's by our DFT code. These values leave out spin–orbit coupling, which narrows the ground state's gap by 0.34 eV.", "As the Fermi level rises through the gap, the defect's charge goes from 0 to −1. (0/−1) lies 1.09 eV above the valence-band top and 0.09 eV below the conduction-band bottom. No positive state was found to be stable in the gap (though the crossing (+1/0) lies only 0.13 eV inside the valence band).", "Counting from the valence-band top, the study from r²SCAN+rVV10's energies, in the same gap, has (+1/0) at 0.25 eV; (0/−1) at 0.93 eV.", "At a charge of 0, with four unpaired electrons and 97% of the atoms' spin on one Fe, it has 2 Sb at 2.76 to 2.89 Å, 2 Bi at 2.78 to 2.86 Å and 2 Sr at 3.29 to 3.35 Å, where Mg had 2 Bi at 2.89 Å, 2 Sb at 2.95 to 3.04 Å and 2 Sr at 3.48 Å. At a charge of −1, with three unpaired electrons and 98% of the atoms' spin on one Fe, it has 2 Sb at 2.85 to 2.89 Å, 2 Bi at 2.87 to 2.90 Å and 2 Sr at 3.25 Å, where Mg had 2 Bi at 2.89 Å, 2 Sb at 2.95 to 3.04 Å and 2 Sr at 3.48 Å.", "The level (0/−1) lies so near the conduction-band bottom that the charge −1 may not be stable."]}, "run_times": {"this_property": ["Our DFT code, r²SCAN single point, 2 runs (10 atoms): 14 s (36 k-points) and 28 s (144 k-points) on 4 vCPUs (AMD EPYC).", "Our DFT code, r²SCAN single point with band energies, 2 runs (10 atoms, 36 k-points): 17 s (bands at 17 k-points) and 34 s (bands at 62 k-points) on 4 vCPUs (AMD EPYC).", "Our DFT code, HSE06 single point with band energies (10 atoms, 48 k-points, bands at 1 k-point): 2.0 min on 16 vCPUs (AMD EPYC).", "Our DFT code, r²SCAN single point with band energies (10 atoms, 48 k-points, bands at 4 k-points): 8 s on 4 vCPUs (AMD EPYC).", "Our DFT code, r²SCAN DFPT Γ-point phonons, permittivity and Born charges with their ground state (10 atoms, 80 k-points, 270-point k-mesh for the density and further k-points of its own for the field's response): 1.7 min on 16 vCPUs (AMD EPYC).", "pydefect, finite-size charge corrections, 27 runs: 2 to 3 s each on 4 vCPUs, summing to 56 s.", "Its runs, timed or not, include those on the perfect crystal, and the semilocal search for the defect's structures."]}}